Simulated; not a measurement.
{"step": "Hf(Cp)* → Hf* + (Cp)*", "abbreviations": {"Cp": "cyclopentadienyl, C5H5"}, "face": "HfN(100)", "about": "Part of a network of reactions for the thermal atomic layer deposition of HfN on itself. The slab was cut from the crystal at rev-vdW-DF2's lattice (a = 4.529 Å), and is 6.9 Å thick, with its lowest 50% of atoms held and Hf and N outermost. In rev-vdW-DF2 it had the lowest surface energy of 6 endings with the film's own formula, of 6 low-index faces that aren't polar, each in its smallest cell. In rev-vdW-DF2's tests of this slab with Cl, CO and an adatom, a finer k-mesh than the energies' moved an energy of adsorption by up to 0.02 eV (1.1%), a wider cell (where the site was the same) by 0.01 eV (0.6%), and more held layers by 0.07 eV (3.0%), where the percentages are of those energies' mean size. Its low work function can bring the program's warning of density in the vacuum, but 7.5 Å more vacuum moved the energies of NH₃, NH₂ and Br by at most 0.001 eV (0.1% of their binding). Vibrations are taken on a rigid slab, so by the reduced mass the stretch of a bond to one of its N, other than H's, can be a quarter or more too low.", "method": "Plane-wave PAW DFT in our DFT code. rev-vdW-DF2 made the structures and vibrations, from starts that learned potentials proposed, and r²SCAN+rVV10, optB88-vdW and RPBE are single points on those structures. optB88-vdW is close kin to rev-vdW-DF2, so their agreement shows little, and RPBE has no dispersion, so it binds large fragments too weakly. A star marks what is adsorbed. Each fragment is alone in its cell on a clean face, where a film that grows is crowded and rough. Energies are electronic, with no zero-point energy unless they say so. The slab is Hf40N40, with its lowest 40 atoms held, in a cell of 1.03 nm² by 25 Å, with a dipole correction. Its k-mesh is 2×2 shifted for structures and 3×3 for energies, which are extrapolated from a Gaussian smearing of 0.2 eV. Each energy had a search for lower electronic states. rev-vdW-DF2's also tested for a magnet, and the other methods have spin only where it found one. Wavenumbers are with the slab held still, so by the reduced mass the stretch of a bond to one of its atoms is too low, by up to about half where that atom is much the lighter. Reactants and products are each at their lowest found, and apart, from runs that aren't among those timed here. Atoms count as bonded within 1.22 times the sum of their covalent radii plus 0.1 Å, and hollows of different stacking aren't told apart.", "search": "The learned potential PET-MAD began 32 scans, and refined the lowest, which it also tried at 24 other places. Another learned potential climbed from 32 copies of the lowest tops. DFT tried 2 of the lowest paths, and a lower one may exist. Moves between sites and conformers are taken to be faster than the step. One calculator jumped between all these structures, which is the likely cause of any warning on its trajectory's energy.", "known_errors": ["Against 15 barriers of small molecules on Ru, Rh, Ir and NiAl, derived from measurements (three are those of functionals that match molecular beams, one of them RPBE), the mean absolute error was 0.41 eV (46% of the mean size) in rev-vdW-DF2, 0.50 (55%) in r²SCAN+rVV10, 0.35 (39%) in optB88-vdW and 0.16 (18%) in RPBE. On average rev-vdW-DF2 put the 7 from the gas 0.56 eV (77%) too low, the 5 splittings on the surface 0.29 eV (31%) too low and the 3 recombinations 0.28 eV (22%) too high. In rev-vdW-DF2, 29 differences between them of over 0.2 eV (0.87 on average) were 58% off, and 86% had the right sign. So rev-vdW-DF2 missed our pass mark (0.2 eV and 25%, with differences under 50% off and 85% right in sign). RPBE met it. Trends between faces are barely tested. No measured case had a halogen, a precursor or a large ligand, or was on Mo or a silicide.", "In all 26 whole reactions that were checked against tabulated enthalpies (of metal halides, carbonyls and RuO₄), all four methods put the way from the gaseous precursor to the film too far uphill, by a mean 1.6 to 1.9 eV a molecule (47% to 57% of the mean size). Their spread doesn't show this error, and how it's shared among the steps is unknown.", "A random 162 steps were searched again on PET-MAD alone, about three times as hard and from another seed. In rev-vdW-DF2 its top was over 0.1 eV lower (about 14% of a typical barrier) in 24, and that much higher in 11. Only 10 of the lower ones were converged saddles that lead to the products, and those were at most 0.5 eV lower.", "As a test of the program alone, VASP made r²SCAN+rVV10 single points on the same structures for 1099 steps of smaller fragments without spin. Its barriers differed from our DFT code's by a mean 0.004 eV (0.6% of their mean size), and by at most 0.03."], "outcome": "The top is a saddle that was converged on DFT's forces, with a negative curvature along its mode. DFT relaxations from its two sides gave the structures before and after it. Those could stop at 0.05 eV/Å, so either may be a shelf and no true minimum.", "top_above_the_reactants_eV": {"r²SCAN+rVV10": 1.68, "optB88-vdW": 1.51, "RPBE": 2.18}, "reaction_energy_eV": {"rev-vdW-DF2": 1.09, "r²SCAN+rVV10": 1.1, "optB88-vdW": 0.98, "RPBE": 1.69, "range": "0.71 eV, 58% of their mean size (0.12 eV without RPBE)", "signs": "agree"}, "rates": {"about": "By transition-state theory, at kT/h over the highest in free energy of the top and the two sides, with no tunnelling, diffusion or count of equivalent paths. Where two fragments meet, a constant is per site, and is to be multiplied by both coverages. The adsorbate's atoms vibrate harmonically on a rigid slab, with imaginary modes and those under 50 cm⁻¹ raised to that, which understates the entropy of what is loosely bound.", "°C": [200, 300, 400], "forward": {"rev-vdW-DF2_zero_point_change_to_the_top_eV": -0.06, "rev-vdW-DF2_prefactor_over_the_top_at_300_°C_per_s": "3.3e+12", "log10_rate_constant_per_s": {"rev-vdW-DF2": [-4.1, -1.2, 0.9], "r²SCAN+rVV10": [-4.7, -1.7, 0.5], "optB88-vdW": [-3.0, -0.2, 1.7], "RPBE": [-10.0, -6.1, -3.3], "range": [7.0, 5.9, 5.0], "range_without_RPBE": [1.7, 1.5, 1.2]}}, "backward": {"rev-vdW-DF2_zero_point_change_to_the_top_eV": -0.01, "rev-vdW-DF2_prefactor_over_the_top_at_300_°C_per_s": "1.5e+12", "log10_rate_constant_per_s": {"rev-vdW-DF2": [6.5, 7.5, 8.2], "r²SCAN+rVV10": [6.0, 7.1, 7.9], "optB88-vdW": [6.6, 7.6, 8.3], "RPBE": [7.0, 8.0, 8.6], "range": [1.0, 0.9, 0.7], "range_without_RPBE": [0.6, 0.5, 0.4]}}}, "in_rev-vdW-DF2": {"apart": {"Hf(Cp)*": "Hf to 4 Hf and 1 N", "Hf*": "Hf to 4 Hf and 1 N", "(Cp)*": "C to 1 Hf (×2)"}, "along_the_path": {"before": {"eV_against_the_top_on_the_structures_mesh": -0.43, "parting_Hf1–C2_Å": 2.42, "bonded": "Hf to 4 Hf and 1 N"}, "top": {"eV_against_the_top_on_the_structures_mesh": 0.0, "parting_Hf1–C2_Å": 3.9, "bonded": "Hf to 4 Hf and 1 N; C to 1 Hf (×2)"}, "after": {"eV_against_the_top_on_the_structures_mesh": -0.24, "parting_Hf1–C2_Å": 4.34, "bonded": "Hf to 4 Hf and 1 N; C to 1 Hf (×5)"}}, "at_the_top": {"bonds_to_the_slab_Å": {"Hf1–N(s)": [2.08], "Hf1–Hf(s)": [3.05, 3.07, 3.07, 3.09], "C4–Hf(s)": [2.58], "C6–Hf(s)": [2.58]}, "own_bonds_Å": {"C2–C4": 1.43, "C4–C6": 1.42, "C6–C8": 1.43, "C2–C10": 1.41, "C8–C10": 1.41}, "bader_charge_e": -0.48, "bader_charges_e": {"Hf1": 0.28, "C2": -0.14, "C4": -0.19, "C6": -0.19, "C8": -0.14, "C10": -0.06}, "work_function_eV": {"clean": 2.87, "with_it": 3.15}, "d_band_centre_of_the_bonded_atoms_when_clean_eV": 1.44, "moment_of_the_cell_μB": 1.22, "largest_move_of_a_slab_atom_Å": 0.26, "wavenumbers_cm-1": "28 65 69 73 85 121 135 146 248 584 591 689 700 753 805 812 826 834 979 995 1028 1043 1112 1227 1334 1344 1408 1414 3015 3058 3073 3078 3091", "structure_Å": "Hf1 0.00 0.00 1.99; C2 -3.78 0.54 2.81; H3 -3.03 1.32 2.94; C4 -5.17 0.74 2.59; H5 -5.69 1.70 2.63; C6 -5.79 -0.53 2.54; H7 -6.87 -0.71 2.53; C8 -4.78 -1.52 2.74; H9 -4.95 -2.60 2.81; C10 -3.56 -0.85 2.94; H11 -2.59 -1.34 3.08; Hf(s) 2.02 -1.00 -0.06; Hf(s) -1.06 -2.03 -0.06; Hf(s) 0.99 2.07 -0.05; Hf(s) -2.09 1.03 -0.04; N(s) -0.03 0.02 -0.09; Hf(s) -5.09 0.01 0.11"}}, "doubts": ["Some of these results are doubtful; see the notes after them."], "notes_on_the_results": {"doubts": ["On a rigid slab the saddle has no imaginary mode, so its lowest one is left out of the rates."]}, "run_times": ["a search for a fragment's poses with the learned potential PET-MAD (91 atoms): 523 s on 16 vCPUs (AMD EPYC).", "a search for a step's saddles with the learned potential PET-MAD (91 atoms): 1,592 s on 16 vCPUs (Intel Xeon).", "rev-vdW-DF2 search for a saddle and its ends in our DFT code, with the learned potential PET-MAD choosing the steps (91 atoms): 2,775 s on 16 vCPUs (Intel Xeon).", "rev-vdW-DF2 relaxation of a slab in our DFT code (80 atoms): 41 s on 16 vCPUs (AMD EPYC).", "rev-vdW-DF2 single point on a slab in our DFT code, with a search for lower electronic states, 3 runs (80 to 91 atoms): 50 to 894 s each on 16 vCPUs (AMD EPYC, Intel Xeon).", "r²SCAN+rVV10 single point on a slab in our DFT code, with a search for lower electronic states, 2 runs (80 to 91 atoms): 185 to 1,388 s each on 16 vCPUs (AMD EPYC).", "optB88-vdW single point on a slab in our DFT code, with a search for lower electronic states, 2 runs (80 to 91 atoms): 68 to 1,108 s each on 16 vCPUs (AMD EPYC, Intel Xeon).", "RPBE single point on a slab in our DFT code, with a search for lower electronic states, 2 runs (80 to 91 atoms): 60 to 606 s each on 16 vCPUs (AMD EPYC).", "searches for saddles and their ends with a learned potential, and not DFT (91 atoms): 21 s on one shared H100.", "rev-vdW-DF2 force constants of an adsorbate by finite differences in our DFT code, 2 runs (91 atoms): 976 to 1,175 s each on 16 vCPUs (AMD EPYC)."]}